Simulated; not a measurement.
{"formula": "YAuOS", "space_group": "P222_1", "property": "relaxed structure and formation energy", "method": {"name": "r²SCAN", "program": "dft", "known_error": "On compounds other than oxides and halides in our tests, it missed measured formation enthalpies by 0.06 eV per atom and volumes by 1.6% on average. Its competing phases and elements may have used any of our builds. Put on one zero, their energies agreed within 0.13 meV per atom in nine of ten, but about one magnetic run in fifty ended in another state."}, "notes": ["A learned potential took the relaxation's first steps, and DFT finished it. No distortion of lower symmetry was looked for, except any that an order of spins or orbitals brings, so the crystal may be unstable against one.", "The values with spin–orbit coupling rest on a further run, with no atom moved. All the others leave it out.", "The hull is built from a list of measured and predicted phases of these elements, in the same method. Most of those were relaxed by a learned potential and then loosely by DFT, which in a few left the potential's cell as it was.", "In our tests the cohesive energies of 22 transition metals missed by 0.4 eV per atom on average, and a compound carries its elements' errors in proportion.", "A label such as Y1 counts that element's sites, in the structure's order.", "Our list of phases has no other structure of this formula, so none was compared.", "In our tests on compounds of Rh, Ir, Pd, Pt or Au with oxygen or a halogen, the gap in r²SCAN was typically 30 to 50% narrower than HSE06's, which may itself be too wide."], "structure": {"cell": {"a": 5.63, "b": 10.704, "c": 5.626}, "sites": [["Y", "2c", 0, 0.401, 0.25], ["Y", "2d", 0.5, 0.599, 0.25], ["Au", "2a", 0.6845, 0, 0], ["Au", "2c", 0, 0.7796, 0.25], ["O", "2b", 0.2518, 0.5, 0], ["O", "2b", 0.7519, 0.5, 0], ["S", "4e", 0.2941, 0.2134, 0.4627]], "relaxed_in": "r²SCAN", "before_relaxation": {"source": "a calculated one from the Open Quantum Materials Database", "space_group": "P2_1", "cell": {"a": 5.659, "b": 5.653, "c": 10.742, "beta": 91.76}, "sites": [["Y", "2a", 0.0053, 0, 0.0993], ["Y", "2a", 0.4949, 0.0004, 0.9005], ["Au", "2a", 0.002, 0.0201, 0.7195], ["Au", "2a", 0.3135, 0.2734, 0.503], ["O", "2a", 0.2486, 0.2491, 0.0014], ["O", "2a", 0.2515, 0.7494, 0.9997], ["S", "2a", 0.2919, 0.2323, 0.2887], ["S", "2a", 0.2977, 0.3086, 0.7171]]}}, "values": {"formation_energy_eV_per_atom": -2.156, "energy_above_hull_meV_per_atom": 84, "cohesive_energy_eV_per_atom": 5.49, "band_gap_eV": 2.36, "gap_is_direct": false, "least_direct_gap_eV": 2.42, "density_g_per_cm3": 6.54, "volume_Å3_per_atom": 21.19, "magnetic_order": "none", "formation_energy_with_spin_orbit_eV_per_atom": -2.148, "band_gap_with_spin_orbit_eV": 2.27, "least_direct_gap_with_spin_orbit_eV": 2.28, "dimensions_of_bonding": 3, "is_polar": false, "nearest_neighbours_Å": {"Y–O": 2.25, "Au–S": 2.3}, "neighbours": {"Y1 and Y2": "4 O at 2.25 to 2.26 Å and 2 S at 2.83 to 2.86 Å", "Au1 and Au2": "2 S at 2.30 to 2.31 Å (174 to 176° apart)", "O1 and O2": "4 Y at 2.25 to 2.26 Å", "S": "2 Au at 2.30 and 2.31 Å (90° apart) and 2 Y at 2.83 and 2.86 Å"}, "shortest_distances_of_other_pairs_Å": {"Au–Au": 3.27, "Y–Au": 3.41, "Y–Y": 3.52}, "lowest_mixture_of_other_formulas": [{"formula": "Y2O2S", "space_group": "P-3m1", "share_of_atoms": 0.625, "formation_energy_eV_per_atom": -3.516, "structure_is_from": "the Materials Project"}, {"formula": "Au2S", "space_group": "Pn-3m", "share_of_atoms": 0.375, "formation_energy_eV_per_atom": -0.112, "structure_is_from": "the Materials Project"}], "energy_above_that_mixture_meV_per_atom": 84}, "notes_on_the_results": {"notes": ["The crystal's relaxation began in space group P2_1 with 16 atoms in the primitive cell, and ended within 0.03 Å of the higher symmetry of space group P222_1.", "Through its 4 O and 2 S, each Y shares edges with 6 Y, and corners with 2 Y (Y–O–Y 124°). That count leaves out Au.", "The formation energy is relative to hcp Y (ferromagnetic in r²SCAN, unlike the real metal; the moments lower that metal by about 40 meV per Y atom), fcc Au, O₂ molecules and orthorhombic S₈.", "No moments survive from a start with parallel spins.", "The band gap is indirect, from a point near k = (0.5, 0, 0.47) to the zone-boundary point k = (0, 0.5, 0). The least direct gap lies at the zone-boundary point k = (0, 0.5, 0). Here k is in the reciprocal axes of the conventional cell."]}, "run_times": {"relaxation_and_ground_state": ["The learned potential PET-MAD, first guess at the structure, which DFT may not use (16 atoms): 19 s on 4 vCPUs (AMD EPYC).", "r²SCAN single point, 2 runs (16 atoms): 11 s (18 k-points) and 25 s (36 k-points, spin-polarised) on 4 vCPUs (AMD EPYC).", "r²SCAN relaxation, 3 runs (16 atoms): from 14 s (36 k-points, 5 steps) to 15 s (36 k-points, 6 steps) on 16 vCPUs (AMD EPYC), summing to 43 s.", "r²SCAN single point with band energies (16 atoms, 36 k-points, bands at 73 k-points): 16 s on 16 vCPUs (AMD EPYC).", "r²SCAN single point with band energies, 2 runs (16 atoms, 36 k-points): 23 s (bands at 9 k-points) and 32 s (bands at 26 k-points) on 4 vCPUs (AMD EPYC).", "r²SCAN+SOC single point with band energies (16 atoms, 18 k-points, bands at 11 k-points): 13 s on 16 vCPUs (AMD EPYC).", "Together these used 27 vCPU-minutes."]}}